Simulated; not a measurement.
{"series": "Guests put into the same voids of amorphous TaN, in which only the guest changes", "guest": "La", "host": "amorphous TaN", "what": "One extra La atom, put in turn into each cell's roomiest void and the roomiest that lies 4.5 Å or more from that, and the lowest way that was found out of the place in which it comes to rest. That can be the site of a host atom, which it has pushed away. These are single hops, often uphill or with neighbours moving too, and not a path across the film.", "method": "Plane-wave PAW DFT in our DFT code, in neutral cells at the host's own lattice, with a Gaussian smearing of 0.1 eV and no vibrational terms. r²SCAN relaxed the atoms to about 0.025 eV/Å, and ran climbing-image elastic bands to 0.06, at the one k-point (¼, ¼, ¼) and without the program's default test that a top has only one unstable direction. Its energies are single points with a search for lower electronic states, on a shifted 2×2×2 mesh, with a smooth cutoff centred on 510 eV, and are extrapolated to no smearing. PBEsol and RPBE have the same structures, scaled to the host's volume in that functional, with no relaxation or search of their own, so a very low barrier can come out negative. They start from r²SCAN's state, or for a foreign guest from V to Ni afresh, with a moment on it.", "search": "The learned potential PET-MAD-S 1.6 let the guest fall, up to six times, to any lower state that it found within 2 Å or behind a barrier under 0.3 eV. It then pulled it in up to 16 directions until it rested in a well 2 Å or more away, and relaxed up to six of those paths. r²SCAN ran up to four of the lowest. From r²SCAN's start, another learned potential then made bands to up to 32 points around the guest, and r²SCAN ran up to three of the lowest. Where r²SCAN met a lower start, both searches proposed again from there, for up to six rounds in all. r²SCAN's lowest band from the last start that moves the guest 1.8 Å or more is given, with any that ends in a well preferred. In 1 of the voids a like guest's result pointed to a much lower path or site, so its path, or its whole structure with this guest in its place, was tried too, with more rounds from any lower start. ", "definitions": "The solution energy is the cell's with the guest, less the host's and that of an atom of the guest's element. Where the host relaxed to a lower state once the guest was taken out, that state is the reference (host_settled_by_eV). The barrier is the path's top over its start, and the top over the element is the sum of those two. Any settling of the glass along the path counts in its top and end. Where the guest's resting place includes the chief moves of a still lower state, which the same cell reached once a guest was taken out in another run, that one is the reference (host_settled_in_another_run_by_eV). An element's reference is its crystal, relaxed in each functional: double hexagonal close-packed La. A rate is (kT/h) exp(−barrier/kT), with that prefactor assumed, for a guest that is already at the start. It ignores the hop back, and so is no rate of diffusion. Neighbours lie within 0.45 Å of the sum of the two covalent radii. Charges and volumes are Bader's, and are null where the program warned of unstable basins at or beside the guest, and for Be, whose charges proved erratic. Moments are Hirshfeld's, and in a host that is otherwise no magnet a small one on the cell alone may be an artefact. atoms_near lists those within 3.6 Å of the guest, by their x, y and z from it in Å. band is at the one k-point, and gives each image's distance of the guest from its start in Å, and its energy in eV. Of the other bands, an unfinished one was usually stopped as too high, so its top is no saddle, and one to no well ends under 0.05 eV below its top. band's_warnings are the program's own codes. estimated_change_at_a_relaxed_volume_eV comes from the pressures and the bulk modulus, and isn't included in any value.", "lab_check": "This missed its check. It rests on three loose measurements of Cu's activation energy, with a mark of 25% on average. The last probably includes the energy of solution, and our mean top over the element is 58% under it. We found no value that we could use for amorphous Ta–N, Ta–Si–N, Ti–Si–N, W–N or a carbide. In 32 scored cases in metallic glasses the same barrier was on average 53% off, and too low in all. So these single hops' barriers and rates shouldn't be taken for those of long-range diffusion. No solution energy was checked.", "known_errors": "Sites differ, so in nitrides and carbides a case's mean solution energy has a standard error of about 0.24 eV (34% of its typical size), and its mean barrier one of 0.23 eV (18%). In other hosts those are 0.16 eV (26%) and 0.18 eV (16%). A missed path leaves a barrier too high, and a missed site leaves a solution energy too high and usually its barrier too low. A settling of the glass that no run exposed counts as binding, and leaves a solution energy too low. The later rounds of the search lowered the first round's top by over 0.1 eV in 161 of 791 voids. In 5% of hops the motion across the top is chiefly the host's, so the barrier of the guest's own step may differ. In 15 cases, a search twice as hard from another seed moved 90 solution energies by a mean of 0.24 eV (31% of their mean size): 22 down and 14 up by over 0.1 eV, and at worst by 2.0. It moved 88 barriers by a mean of 0.29 eV (22% of their mean size): 22 down and 24 up by over 0.1 eV, and at worst by 2.5. It moved those 15 cases' mean barriers by a mean of 0.16 eV (12% of their mean size). Going from the one k-point to the mesh moved 1309 barriers of voids and vacancies by a mean of 0.05 eV (5% of their mean size), and a 3×3×3 mesh then moved 16 voids' barriers by a mean of 0.02 eV (1% of their mean size). VASP's r²SCAN, on the same structures, differed from 23 barriers by a mean of 0.005 eV (0.5% of their mean size). The test of a top's order left 13 voids' barriers unchanged, 12 of them in metallic glasses. Three more, in trial cells of nitrides, gave no comparison, as the repeat found a lower start. No larger cell was tried.", "the_host": {"cells": "3 periodic cells with no surface, chosen from four or five for a low energy and no strong Bragg peak, though so small a cell can be partly ordered or demixed. Learned potentials quenched them from the melt (NEP89, under 1 GPa, at about 600 K/ps; PET-MAD-S 1.6 at about 300 K/ps), with springs to keep hot anions from pairing. The learned PET-MAD-S 1.6 annealed each briefly and kept whichever of 430 or more local disturbances, swaps of unlike atoms among them, lowered it, and r²SCAN relaxed it to about zero stress. Such a glass can still settle further, and a deposited film can be more porous, less pure or crystalline.", "atoms_in_a_cell": {"N": 56, "Ta": 56}, "in_r²SCAN_without_spin": {"density_g_cm3": 13.41, "one_cell's_rough_bulk_modulus_GPa": 250, "states_at_the_Fermi_level_per_eV_and_atom": 0.26, "mean_Bader_charges_e": {"N": -1.7, "Ta": 1.7}}}, "over_the_voids": {"solution_energy_eV": {"count": 6, "mean": {"r²SCAN": -0.17, "PBEsol": -0.66, "RPBE": -0.02}, "r²SCAN's_range": [-1.54, 1.08], "r²SCAN's_standard_error": 0.34, "methods'_agreement_beyond_0.05_eV": {"on_each_member's_sign": {"agree": 4, "disagree": 2}, "on_each_pair's_order": {"agree": 12, "disagree": 1, "too_close_to_tell": 2}}}, "barrier_eV": {"count": 6, "mean": {"r²SCAN": 1.98, "PBEsol": 2.06, "RPBE": 1.81}, "r²SCAN's_range": [1.15, 2.63], "r²SCAN's_standard_error": 0.23, "methods'_agreement_beyond_0.05_eV": {"on_each_member's_sign": {"agree": 6, "disagree": 0}, "on_each_pair's_order": {"agree": 13, "disagree": 2}}}, "top_over_the_element_eV": {"count": 6, "mean": {"r²SCAN": 1.81, "PBEsol": 1.4, "RPBE": 1.79}, "r²SCAN's_range": [0.98, 3.71], "r²SCAN's_standard_error": 0.41, "methods'_agreement_beyond_0.05_eV": {"on_each_member's_sign": {"agree": 6, "disagree": 0}, "on_each_pair's_order": {"agree": 13, "disagree": 1, "too_close_to_tell": 1}}}}, "voids": [{"cell": 1, "solution_energy_eV": {"r²SCAN": -0.06, "PBEsol": -0.73, "RPBE": -0.06}, "barrier_eV": {"r²SCAN": 1.71, "PBEsol": 1.74, "RPBE": 1.62}, "top_over_the_element_eV": {"r²SCAN": 1.65, "PBEsol": 1.01, "RPBE": 1.56}, "end_over_start_eV": {"r²SCAN": 1.29, "PBEsol": 1.31, "RPBE": 1.22}, "log10_of_the_hop's_rate_per_s": {"100 °C": {"r²SCAN": -10.2, "PBEsol": -10.6, "RPBE": -9.0, "spread": 1.6}, "400 °C": {"r²SCAN": 0.3, "PBEsol": 0.1, "RPBE": 1.0, "spread": 0.9}}, "in_r²SCAN": {"start's_distance_from_the_void_Å": 0.6, "at_the_start": {"neighbours": {"N": {"count": 7, "shortest_Å": 2.44, "mean_Å": 2.64}, "Ta": {"count": 13, "shortest_Å": 3.11, "mean_Å": 3.37}}, "charge_e": 1.55, "volume_Å³": 17.7, "moment_μB": 0.0, "atoms_near": "N -1.13 2.14 0.31; N 1.45 -2.06 -0.38; N 1.61 0.00 1.97; N -1.34 -0.13 2.24; N -2.74 0.06 -0.20; N -1.35 -2.37 -0.52; N 1.74 2.19 -0.15; Ta 0.46 2.53 -1.74; Ta 0.05 -2.29 -2.11; Ta 0.26 -1.30 2.85; N 1.15 -0.74 -2.95; Ta 0.51 2.87 1.44; Ta -2.70 -1.46 1.17; Ta 2.86 -0.70 -1.57; Ta -2.66 1.35 1.58; Ta -2.56 1.72 -1.43; Ta 2.75 -1.62 1.21; Ta 0.04 -3.45 0.61; Ta -2.77 -1.43 -1.76"}, "host_atoms_displaced_over_1_Å_at_the_start": {"Ta": 1}, "rise_in_the_cell's_pressure_on_insertion_GPa": 2.37, "estimated_change_at_a_relaxed_volume_eV": {"solution_energy": -0.1, "barrier": -0.04}, "at_the_top": {"neighbours": {"N": {"count": 6, "shortest_Å": 2.38, "mean_Å": 2.64}, "Ta": {"count": 12, "shortest_Å": 3.06, "mean_Å": 3.5}}, "charge_e": 1.61, "volume_Å³": 19.0, "moment_μB": 0.0, "atoms_near": "N -1.21 2.05 -0.04; N -1.58 -0.51 1.73; N 1.84 1.51 -1.02; N 1.75 -1.01 1.87; N 1.00 -2.38 -1.02; N -2.79 -0.34 -0.76; Ta -0.16 -2.01 2.30; Ta 0.28 1.94 -2.37; Ta -2.84 1.03 0.98; Ta 3.12 0.80 0.48; Ta 2.49 -2.17 0.41; Ta 2.27 -1.06 -2.21; Ta -2.79 -1.91 0.59; N 2.17 1.76 2.03; N -0.50 2.16 2.76"}, "moving_most_across_the_top": "the guest", "at_the_end": {"neighbours": {"N": {"count": 6, "shortest_Å": 2.33, "mean_Å": 2.52}, "Ta": {"count": 12, "shortest_Å": 2.98, "mean_Å": 3.52}}, "charge_e": 1.66, "volume_Å³": 18.5, "moment_μB": 0.0}, "jump_Å": 1.93, "neighbours_left_behind": 8, "other_atoms_that_moved_over_1_Å": ["Ta 1.7", "N 1.2"], "band": [[0.0, 0.0], [0.1, 0.08], [0.1, 0.6], [0.3, 1.19], [0.4, 1.16], [0.5, 0.98], [0.5, 1.27], [0.8, 1.66], [1.6, 1.42], [1.9, 1.19], [1.9, 1.28]], "band's_warnings": ["neb_end_point"], "moved_with_spin": false, "rise_in_the_cell's_pressure_from_start_to_top_GPa": 0.46}}, {"cell": 1, "doubts": ["Some of these results are doubtful; see the notes after them."], "solution_energy_eV": {"r²SCAN": -0.01, "PBEsol": -0.35, "RPBE": 0.09}, "barrier_eV": {"r²SCAN": 1.15, "PBEsol": 1.27, "RPBE": 1.13}, "top_over_the_element_eV": {"r²SCAN": 1.13, "PBEsol": 0.93, "RPBE": 1.22}, "end_over_start_eV": {"r²SCAN": 1.08, "PBEsol": 1.25, "RPBE": 1.1}, "log10_of_the_hop's_rate_per_s": {"100 °C": {"r²SCAN": -2.6, "PBEsol": -4.3, "RPBE": -2.4, "spread": 1.9}, "400 °C": {"r²SCAN": 4.6, "PBEsol": 3.6, "RPBE": 4.7, "spread": 1.1}}, "in_r²SCAN": {"start's_distance_from_the_void_Å": 0.3, "at_the_start": {"neighbours": {"N": {"count": 6, "shortest_Å": 2.5, "mean_Å": 2.78}, "Ta": {"count": 14, "shortest_Å": 2.93, "mean_Å": 3.53}}, "charge_e": 1.35, "volume_Å³": 20.1, "moment_μB": 0.0, "atoms_near": "N 0.76 -0.80 -2.24; N -0.55 0.81 2.36; N -0.61 -1.75 1.83; Ta 1.15 -0.71 2.61; N 2.75 0.67 -0.77; N 2.02 -2.02 0.99; N -1.23 -2.51 -1.22; Ta 0.17 -3.08 0.40; Ta -0.14 3.14 -0.18; Ta -0.22 0.75 -3.12; Ta -2.53 -0.61 -1.95; Ta 2.76 2.09 0.82; N -3.38 -1.14 -0.08; Ta -1.92 -0.48 2.97; N -2.13 2.82 0.47"}, "host_atoms_displaced_over_1_Å_at_the_start": {"N": 7}, "rise_in_the_cell's_pressure_on_insertion_GPa": 3.38, "estimated_change_at_a_relaxed_volume_eV": {"solution_energy": -0.19, "barrier": -0.18}, "at_the_top": {"neighbours": {"N": {"count": 5, "shortest_Å": 2.29, "mean_Å": 2.48}, "Ta": {"count": 10, "shortest_Å": 3.11, "mean_Å": 3.45}}, "charge_e": 1.72, "volume_Å³": 19.6, "moment_μB": 0.0, "atoms_near": "N 1.62 0.83 1.38; N -1.69 -1.38 -0.97; N -0.98 1.10 2.05; N 1.46 -1.85 0.96; N -0.08 2.62 -0.42; Ta -0.57 -0.66 -2.98; Ta -0.90 2.14 -2.31; Ta 0.60 0.40 3.20; Ta 0.01 2.88 1.58; N 0.59 -2.60 -2.09; Ta -2.99 -1.43 0.72; N -2.52 2.00 -1.08; Ta 3.01 -0.65 1.49; Ta -1.03 -3.32 -0.84"}, "moving_most_across_the_top": "Ta, 5.8 Å from the guest", "at_the_end": {"neighbours": {"N": {"count": 5, "shortest_Å": 2.28, "mean_Å": 2.48}, "Ta": {"count": 11, "shortest_Å": 3.08, "mean_Å": 3.52}}, "charge_e": 1.72, "volume_Å³": 19.6, "moment_μB": 0.0}, "jump_Å": 2.12, "neighbours_left_behind": 10, "other_atoms_that_moved_over_1_Å": ["Ta 1.6", "Ta 1.1"], "band": [[0.0, 0.0], [0.1, 0.22], [0.1, 0.12], [0.2, 0.27], [0.8, 0.61], [1.3, 0.74], [1.5, 0.86], [1.8, 1.03], [1.9, 1.09], [2.1, 1.15], [2.1, 1.11]], "moved_with_spin": false, "rise_in_the_cell's_pressure_from_start_to_top_GPa": 1.29}, "notes_on_the_results": {"doubts": ["The motion across the top is chiefly that of other atoms, so the barrier of the hopping atom's own step may differ.", "The end lies under 0.05 eV below the top, on the band or in the single points, so the guest may fall straight back."]}}, {"cell": 2, "solution_energy_eV": {"r²SCAN": -0.39, "PBEsol": -0.88, "RPBE": -0.18}, "barrier_eV": {"r²SCAN": 1.78, "PBEsol": 1.46, "RPBE": 1.6}, "top_over_the_element_eV": {"r²SCAN": 1.39, "PBEsol": 0.58, "RPBE": 1.42}, "end_over_start_eV": {"r²SCAN": 0.84, "PBEsol": 0.6, "RPBE": 0.78}, "log10_of_the_hop's_rate_per_s": {"100 °C": {"r²SCAN": -11.2, "PBEsol": -6.8, "RPBE": -8.7, "spread": 4.4}, "400 °C": {"r²SCAN": -0.2, "PBEsol": 2.2, "RPBE": 1.2, "spread": 2.4}}, "in_r²SCAN": {"start's_distance_from_the_void_Å": 0.4, "at_the_start": {"neighbours": {"N": {"count": 7, "shortest_Å": 2.41, "mean_Å": 2.56}, "Ta": {"count": 12, "shortest_Å": 2.97, "mean_Å": 3.33}}, "charge_e": 1.56, "volume_Å³": 17.0, "moment_μB": 0.0, "atoms_near": "N -0.03 -2.14 1.09; N -1.31 1.91 0.72; N 1.78 0.50 1.68; N 2.23 -1.11 -0.37; N 0.17 -1.68 -1.90; N -2.25 -0.21 -1.41; N 1.75 2.11 -0.74; Ta -1.71 -2.24 -0.95; Ta 1.21 2.42 1.46; Ta -0.70 -0.09 -3.01; Ta 2.06 -1.63 1.81; Ta -1.97 0.85 2.37; Ta 3.16 0.74 0.00; Ta -2.36 1.97 -1.11; N -0.88 1.95 -2.51; Ta 1.07 -3.13 -0.57; Ta 2.37 -1.05 -2.38; N 1.27 0.56 -3.26; Ta 0.26 3.34 -1.25"}, "host_atoms_displaced_over_1_Å_at_the_start": {}, "rise_in_the_cell's_pressure_on_insertion_GPa": 2.74, "estimated_change_at_a_relaxed_volume_eV": {"solution_energy": -0.14, "barrier": -0.05}, "at_the_top": {"neighbours": {"N": {"count": 5, "shortest_Å": 2.26, "mean_Å": 2.64}, "Ta": {"count": 13, "shortest_Å": 2.94, "mean_Å": 3.54}}, "charge_e": 1.43, "volume_Å³": 19.9, "moment_μB": 0.0, "atoms_near": "N -0.85 -2.09 -0.13; N 2.08 -0.69 -0.95; N -1.48 2.21 -0.41; N -0.07 -1.23 -2.66; N -1.75 -0.50 2.31; Ta -2.23 1.32 1.39; Ta 0.51 2.89 0.27; Ta 0.89 -2.68 -1.28; Ta 2.41 -1.70 1.24; Ta 2.83 1.37 -0.77; N 2.12 2.14 1.24; Ta -2.00 -1.85 -1.89; N 1.36 2.47 -1.75; Ta -2.69 -1.81 0.88; N -2.62 0.07 -2.41"}, "moving_most_across_the_top": "the guest", "at_the_end": {"neighbours": {"N": {"count": 6, "shortest_Å": 2.43, "mean_Å": 2.73}, "Ta": {"count": 14, "shortest_Å": 2.78, "mean_Å": 3.5}}, "charge_e": 1.22, "volume_Å³": 19.7, "moment_μB": 0.0}, "jump_Å": 2.25, "neighbours_left_behind": 9, "other_atoms_that_moved_over_1_Å": ["N 1.5", "Ta 1.0"], "band": [[0.0, 0.0], [0.1, 0.37], [0.1, 1.47], [0.0, 0.95], [0.0, 0.7], [0.1, 0.95], [0.5, 1.42], [1.1, 1.79], [1.5, 1.57], [1.9, 1.02], [2.2, 0.76]], "other_bands'_tops_eV": ["2.56"], "moved_with_spin": false, "rise_in_the_cell's_pressure_from_start_to_top_GPa": 0.46}}, {"cell": 2, "solution_energy_eV": {"r²SCAN": -1.54, "PBEsol": -1.85, "RPBE": -1.18}, "barrier_eV": {"r²SCAN": 2.52, "PBEsol": 2.41, "RPBE": 2.2}, "top_over_the_element_eV": {"r²SCAN": 0.98, "PBEsol": 0.56, "RPBE": 1.02}, "end_over_start_eV": {"r²SCAN": 2.34, "PBEsol": 2.29, "RPBE": 1.99}, "log10_of_the_hop's_rate_per_s": {"100 °C": {"r²SCAN": -21.1, "PBEsol": -19.7, "RPBE": -16.9, "spread": 4.2}, "400 °C": {"r²SCAN": -5.7, "PBEsol": -4.9, "RPBE": -3.3, "spread": 2.4}}, "in_r²SCAN": {"start's_distance_from_the_void_Å": 0.8, "at_the_start": {"neighbours": {"N": {"count": 8, "shortest_Å": 2.27, "mean_Å": 2.63}, "Ta": {"count": 13, "shortest_Å": 3.12, "mean_Å": 3.44}}, "charge_e": 1.64, "volume_Å³": 17.1, "moment_μB": 0.0, "atoms_near": "N -2.25 0.27 -0.09; N 0.59 -2.40 -0.48; N -1.26 -0.76 2.05; N 1.61 1.99 -0.06; N 0.04 1.29 -2.25; N 1.50 0.49 2.25; N 2.61 -0.49 -0.74; N -0.73 2.84 0.96; Ta -0.52 -2.72 1.44; Ta -0.05 2.96 -1.09; Ta -2.24 1.28 1.89; Ta 2.08 1.22 -2.12; Ta 1.67 -1.72 -2.19; Ta 3.08 0.68 0.82; Ta 2.33 -2.27 0.78; N -0.65 -1.58 -2.92; Ta 0.79 2.43 2.27; Ta -3.04 -1.41 0.68; Ta -1.10 -3.04 -1.57"}, "host_atoms_displaced_over_1_Å_at_the_start": {"Ta": 1}, "rise_in_the_cell's_pressure_on_insertion_GPa": 2.64, "estimated_change_at_a_relaxed_volume_eV": {"solution_energy": -0.13, "barrier": -0.2}, "at_the_top": {"neighbours": {"N": {"count": 8, "shortest_Å": 2.38, "mean_Å": 2.77}, "Ta": {"count": 12, "shortest_Å": 3.09, "mean_Å": 3.53}}, "charge_e": 1.66, "volume_Å³": 19.4, "moment_μB": 0.0, "atoms_near": "N 1.14 1.29 -1.64; N -2.08 0.54 1.26; N 1.44 -2.23 0.33; N 0.37 -1.65 -2.15; N -0.24 -0.78 2.67; N -1.22 0.37 -2.65; N -1.09 2.69 -0.64; Ta 0.92 2.94 -0.29; Ta -2.24 -1.63 1.45; N 2.42 1.87 0.80; Ta -0.18 -3.10 -0.82; Ta -1.12 1.14 3.02; Ta 2.62 -1.78 -1.35; Ta 0.98 -0.03 -3.34; Ta 0.37 -2.71 2.15; N 0.26 2.99 1.83; Ta 3.08 1.24 -1.16"}, "moving_most_across_the_top": "Ta, 3.7 Å from the guest", "at_the_end": {"neighbours": {"N": {"count": 7, "shortest_Å": 2.41, "mean_Å": 2.71}, "Ta": {"count": 13, "shortest_Å": 3.13, "mean_Å": 3.57}}, "charge_e": 1.67, "volume_Å³": 19.9, "moment_μB": 0.0}, "jump_Å": 1.96, "neighbours_left_behind": 8, "other_atoms_that_moved_over_1_Å": ["N 1.3", "Ta 1.2", "N 1.1"], "band": [[0.0, 0.0], [0.1, 0.25], [0.3, 0.73], [0.6, 1.12], [1.1, 1.75], [1.2, 2.53], [1.6, 2.41], [2.0, 2.33], [2.0, 2.34], [2.0, 2.29]], "other_bands'_tops_eV": ["5.02"], "moved_with_spin": false, "rise_in_the_cell's_pressure_from_start_to_top_GPa": 1.64}}, {"cell": 3, "solution_energy_eV": {"r²SCAN": -0.07, "PBEsol": -0.64, "RPBE": 0.2}, "barrier_eV": {"r²SCAN": 2.09, "PBEsol": 2.54, "RPBE": 1.73}, "top_over_the_element_eV": {"r²SCAN": 2.01, "PBEsol": 1.9, "RPBE": 1.93}, "end_over_start_eV": {"r²SCAN": 1.92, "PBEsol": 2.29, "RPBE": 1.54}, "log10_of_the_hop's_rate_per_s": {"100 °C": {"r²SCAN": -15.3, "PBEsol": -21.5, "RPBE": -10.5, "spread": 11.0}, "400 °C": {"r²SCAN": -2.5, "PBEsol": -5.9, "RPBE": 0.2, "spread": 6.1}}, "in_r²SCAN": {"start's_distance_from_the_void_Å": 0.5, "at_the_start": {"neighbours": {"N": {"count": 6, "shortest_Å": 2.4, "mean_Å": 2.53}, "Ta": {"count": 14, "shortest_Å": 2.98, "mean_Å": 3.5}}, "charge_e": 1.53, "volume_Å³": 17.6, "moment_μB": 0.0, "atoms_near": "N 0.44 1.95 1.34; N 2.00 -0.40 -1.38; N -1.97 1.08 -1.12; N 1.60 -0.78 1.83; N -1.06 -1.79 -1.57; N -1.94 0.37 1.72; Ta -1.95 2.14 0.71; Ta 2.41 -1.80 0.16; Ta -0.37 0.03 3.02; Ta -1.27 0.02 -2.80; N 1.73 2.44 -1.32; Ta 0.96 -1.98 -2.42; Ta -0.60 -3.39 -0.02; Ta 0.54 -2.48 2.37; Ta 2.45 1.34 2.17; Ta 1.74 1.04 -2.95"}, "host_atoms_displaced_over_1_Å_at_the_start": {"N": 1}, "rise_in_the_cell's_pressure_on_insertion_GPa": 2.29, "estimated_change_at_a_relaxed_volume_eV": {"solution_energy": -0.09, "barrier": -0.43}, "at_the_top": {"neighbours": {"N": {"count": 4, "shortest_Å": 2.35, "mean_Å": 2.53}, "Ta": {"count": 13, "shortest_Å": 2.92, "mean_Å": 3.52}}, "charge_e": 1.43, "volume_Å³": 19.9, "moment_μB": 0.0, "atoms_near": "N -0.63 0.05 -2.27; N 1.87 0.52 1.56; N -1.36 1.87 1.21; N -0.89 -0.30 2.50; Ta -1.89 -2.22 -0.16; Ta 3.03 0.17 -0.09; Ta 0.16 1.63 2.67; Ta -2.72 0.38 1.62; Ta 1.58 -0.23 -2.81; Ta 1.00 -0.94 2.94; N -0.02 -3.26 -0.05; Ta -2.88 -0.05 -1.67; N 2.81 -1.69 -0.63; N -1.45 2.83 -1.51; N 2.69 1.31 -1.85; N 0.94 -2.29 -2.50"}, "moving_most_across_the_top": "the guest", "at_the_end": {"neighbours": {"N": {"count": 6, "shortest_Å": 2.39, "mean_Å": 2.67}, "Ta": {"count": 13, "shortest_Å": 2.73, "mean_Å": 3.45}}, "charge_e": 1.39, "volume_Å³": 18.9, "moment_μB": 0.0}, "jump_Å": 2.42, "neighbours_left_behind": 10, "other_atoms_that_moved_over_1_Å": ["Ta 2.1", "N 2.0", "N 1.2", "Ta 1.1", "Ta 1.0"], "band": [[0.0, 0.0], [0.2, 0.77], [0.4, 1.63], [0.5, 1.44], [0.5, 1.58], [0.4, 1.38], [0.5, 1.44], [1.8, 2.17], [2.4, 1.65], [2.5, 1.77], [2.4, 2.02]], "band's_warnings": ["neb_end_point"], "other_bands'_tops_eV": ["7.33 (unfinished)"], "moved_with_spin": false, "rise_in_the_cell's_pressure_from_start_to_top_GPa": 3.21}}, {"cell": 3, "solution_energy_eV": {"r²SCAN": 1.08, "PBEsol": 0.5, "RPBE": 1.04}, "barrier_eV": {"r²SCAN": 2.63, "PBEsol": 2.91, "RPBE": 2.55}, "top_over_the_element_eV": {"r²SCAN": 3.71, "PBEsol": 3.41, "RPBE": 3.58}, "end_over_start_eV": {"r²SCAN": 1.98, "PBEsol": 2.22, "RPBE": 1.9}, "log10_of_the_hop's_rate_per_s": {"100 °C": {"r²SCAN": -22.6, "PBEsol": -26.5, "RPBE": -21.5, "spread": 5.0}, "400 °C": {"r²SCAN": -6.5, "PBEsol": -8.7, "RPBE": -5.9, "spread": 2.8}}, "host_settled_in_another_run_by_eV": {"r²SCAN": 0.38}, "in_r²SCAN": {"start's_distance_from_the_void_Å": 1.4, "at_the_start": {"neighbours": {"N": {"count": 7, "shortest_Å": 2.31, "mean_Å": 2.65}, "Ta": {"count": 13, "shortest_Å": 3.0, "mean_Å": 3.47}}, "charge_e": 1.64, "volume_Å³": 17.5, "moment_μB": 0.0, "atoms_near": "N 1.31 1.42 -1.26; N -0.91 -1.89 1.07; N -0.37 -1.28 -2.03; N -2.18 0.83 0.89; N 2.38 0.76 1.30; Ta 2.94 0.12 -0.59; Ta -1.44 -0.22 2.65; N 2.39 -1.89 0.43; N -1.50 1.62 -2.16; Ta 1.28 -0.03 -2.88; Ta -1.49 -2.82 -0.81; Ta -0.94 2.72 1.63; Ta 1.35 0.93 3.01; Ta -2.15 -0.26 -2.68"}, "host_atoms_displaced_over_1_Å_at_the_start": {"Ta": 1}, "rise_in_the_cell's_pressure_on_insertion_GPa": 3.48, "estimated_change_at_a_relaxed_volume_eV": {"solution_energy": -0.25, "barrier": -0.29}, "at_the_top": {"neighbours": {"N": {"count": 6, "shortest_Å": 2.14, "mean_Å": 2.74}, "Ta": {"count": 14, "shortest_Å": 3.02, "mean_Å": 3.63}}, "charge_e": 1.63, "volume_Å³": 19.7, "moment_μB": 0.0, "atoms_near": "N 1.50 -0.08 -1.52; N -2.28 -0.26 0.53; N -1.50 0.64 -2.23; N 2.61 -0.17 1.19; Ta -0.41 0.86 2.86; Ta -1.56 -1.44 2.20; N -0.87 -2.92 0.75; N -0.24 -2.11 -2.34; Ta -2.74 1.45 -0.72; N -0.96 2.99 -0.84; Ta 3.02 -1.08 -0.61; Ta 2.74 1.84 0.73; N 1.82 2.72 -0.92; Ta -0.30 2.11 -2.85"}, "moving_most_across_the_top": "the guest", "at_the_end": {"neighbours": {"N": {"count": 6, "shortest_Å": 2.24, "mean_Å": 2.71}, "Ta": {"count": 14, "shortest_Å": 2.94, "mean_Å": 3.55}}, "charge_e": 1.55, "volume_Å³": 19.2, "moment_μB": 0.0}, "jump_Å": 1.88, "neighbours_left_behind": 8, "other_atoms_that_moved_over_1_Å": ["Ta 2.0"], "band": [[0.0, 0.0], [0.3, 0.07], [0.4, 0.04], [0.2, 0.59], [0.2, 0.4], [0.2, 1.04], [0.3, 1.02], [0.3, 1.68], [1.1, 2.67], [1.8, 2.31], [1.9, 2.11]], "other_bands'_tops_eV": ["3.84"], "moved_with_spin": false, "rise_in_the_cell's_pressure_from_start_to_top_GPa": 1.81}}], "run_times": ["a search for paths on the learned potential PET-MAD-S 1.6 (113 atoms): 3,569 s on 16 vCPUs (AMD EPYC).", "r²SCAN relaxations and elastic bands in our DFT code, for a guest in a void, 8 runs (113 atoms): 18 to 194 s each on one H100.", "searches for saddles and their ends with a learned potential, and not DFT, 6 runs (113 atoms): 2 to 25 s each on one shared H100.", "searches for lower electronic states, and single points in r²SCAN, PBEsol and RPBE, in our DFT code, 8 runs (112 to 113 atoms): 44 to 133 s each on one H100.", "a search for paths on the learned potential PET-MAD-S 1.6, 2 runs (113 atoms): 1,412 to 2,647 s each on 4 vCPUs (AMD EPYC).", "r²SCAN relaxations and elastic bands in our DFT code, for a guest in a void, 3 runs (113 atoms): 938 to 1,825 s each on 16 vCPUs (Intel Xeon, Intel Xeon 6975P-C).", "r²SCAN relaxation of an element's crystal in our DFT code (4 atoms): 338 s on 8 vCPUs (AMD EPYC).", "PBEsol relaxation of an element's crystal in our DFT code (4 atoms): 19 s on 8 vCPUs (AMD EPYC).", "RPBE relaxation of an element's crystal in our DFT code (4 atoms): 20 s on 8 vCPUs (AMD EPYC).", "searches for lower electronic states, and single points in r²SCAN, PBEsol and RPBE, in our DFT code (112 atoms): 43 s on one H200."]}